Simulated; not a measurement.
{"formula": "Ca4Ti3O10", "space_group": "Pbca", "property": "Bader charges", "method": {"name": "r²SCAN, with Bader's analysis of the density", "program": "our DFT code", "known_error": "In our tests on over 100 crystals, our DFT code's and VASP's mean charges of an element differed by 0.01 e in the median, and by about 0.3 e at most, in perchlorates, where our DFT code's match a calculation with all the electrons."}, "notes": ["Sites are numbered by element in the order of the structure's list, and are given only where an element's atoms differ by 0.05 e or more.", "A Bader charge is not an oxidation state: in a salt it's usually smaller, and in an alloy it also counts how the atoms share the space.", "Our own script averages the atoms' charges, and gives any maximum of the density on a bond between two like atoms of a non-metal or metalloid to those atoms.", "The remaining notes are on the crystal's structure and ground state.", "The gap in r²SCAN is typically 20 to 30% too narrow, by our tests."], "values": {"mean_charges_e": {"Ca": 1.59, "Ti": 2.33, "O": -1.34}, "charges_of_unlike_sites_e": {"O1": -1.39, "O2": -1.32, "O3": -1.33, "O4": -1.33, "O5": -1.32}, "mean_basin_volumes_Å3": {"Ca": 11.6, "Ti": 6.7, "O": 13.2}}, "structure": {"cell": {"a": 5.392, "b": 5.453, "c": 27.007}, "sites": [["Ca", "8c", 0.0056, 0.0391, 0.4304], ["Ca", "8c", 0.0073, 0.5408, 0.7949], ["Ti", "4a", 0, 0, 0], ["Ti", "8c", 0.0005, 0.0082, 0.8578], ["O", "8c", 0.0644, 0.5193, 0.2877], ["O", "8c", 0.0736, 0.5175, 0.5704], ["O", "8c", 0.2104, 0.7125, 0.1512], ["O", "8c", 0.2107, 0.7081, 0.8692], ["O", "8c", 0.2093, 0.7095, 0.9891]], "relaxed_in": "r²SCAN", "starting_structure": "a calculated one from the Materials Project"}, "ground_state": {"method": "r²SCAN", "program": "our DFT code", "energy_above_hull_meV_per_atom": 7, "magnetic_order": "none"}, "run_times": {"this_property": ["Our DFT code, r²SCAN single point with Bader charges (68 atoms, 50 k-points): 65 s on 16 vCPUs (AMD EPYC)."]}}